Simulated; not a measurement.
{"formula": "RbSnO(AsO4)", "space_group": "Pna2_1", "property": "relaxed structure and formation energy", "method": {"name": "r²SCAN", "program": "dft", "known_error": "On oxides and halides in our tests, it missed measured formation enthalpies by 0.07 eV per atom and volumes by 1% on average. Its competing phases and elements may have used any of our builds. Put on one zero, their energies agreed within 0.13 meV per atom in nine of ten, but about one magnetic run in fifty ended in another state."}, "notes": ["A learned potential took the relaxation's first steps, and DFT finished it. No distortion of lower symmetry was looked for, except any that an order of spins or orbitals brings, so the crystal may be unstable against one.", "The values with spin–orbit coupling rest on a further run, with no atom moved. All the others leave it out.", "The hull is built from a list of measured and predicted phases of these elements, in the same method. Most of those were relaxed by a learned potential and then loosely by DFT, which in a few left the potential's cell as it was.", "A label such as Rb1 counts that element's sites, in the structure's order.", "Our list of phases has no other structure of this formula, so none was compared.", "The gap in r²SCAN is typically 20 to 30% too narrow, by our tests."], "values": {"formation_energy_eV_per_atom": -1.778, "energy_above_hull_meV_per_atom": 0, "cohesive_energy_eV_per_atom": 4.41, "band_gap_eV": 3.09, "gap_is_direct": true, "least_direct_gap_eV": 3.09, "density_g_per_cm3": 4.68, "volume_Å3_per_atom": 15.94, "magnetic_order": "none", "formation_energy_with_spin_orbit_eV_per_atom": -1.774, "band_gap_with_spin_orbit_eV": 3.1, "least_direct_gap_with_spin_orbit_eV": 3.1, "dimensions_of_bonding": 3, "is_polar": true, "nearest_neighbours_Å": {"As–O": 1.68, "Sn–O": 1.98, "Rb–O": 2.83}, "neighbours": {"Rb1 and Rb2": "9 O at 2.83 to 3.57 Å [more O from 4.05 Å]", "Sn1 and Sn2": "6 O at 1.98 to 2.15 Å [SnO₆ octahedron, angles 80 to 100°]", "As1 and As2": "4 O at 1.68 to 1.70 Å [AsO₄ tetrahedron, angles 103 to 115°]", "O1, O6 and O10": "1 As at 1.69 Å, 1 Sn at 2.07 to 2.15 Å (As–O–Sn 128 to 131°) and 2 Rb at 2.86 to 3.20 Å", "O2, O3 and O9": "1 As at 1.69 to 1.70 Å, 1 Sn at 2.07 to 2.15 Å (As–O–Sn 128 to 131°) and 2 Rb (1 at 2.83 to 2.86 and 1 at 3.20 to 3.31 Å)", "O4": "1 As at 1.69 Å, 1 Sn at 2.11 Å (As–O–Sn 128°) and 1 Rb at 3.11 Å", "O5": "1 As at 1.68 Å, 1 Sn at 2.11 Å (As–O–Sn 131°) and 1 Rb at 3.57 Å", "O7 and O8": "2 Sn at 1.98 to 1.99 Å (133° apart) and 2 Rb at 2.83 to 3.16 Å"}, "shortest_distances_of_other_pairs_Å": {"Rb–As": 3.54, "Sn–Sn": 3.64, "Rb–Sn": 3.74, "Rb–Rb": 3.95}, "lowest_mixture_of_other_formulas": [{"formula": "RbAsO3", "space_group": "P2_1/c", "share_of_atoms": 0.625, "formation_energy_eV_per_atom": -1.665, "structure_is_from": "Alexandria"}, {"formula": "SnO2", "space_group": "P4_2/mnm", "share_of_atoms": 0.375, "formation_energy_eV_per_atom": -1.869, "structure_is_from": "the Materials Project"}], "energy_above_that_mixture_meV_per_atom": -36}, "structure": {"cell": {"a": 13.639, "b": 6.812, "c": 10.98}, "sites": [["Rb", "4a", 0.1116, 0.1889, 0], ["Rb", "4a", 0.122, 0.7788, 0.2544], ["Sn", "4a", 0.1257, 0.4996, 0.5629], ["Sn", "4a", 0.2492, 0.7541, 0.8122], ["As", "4a", 0.0019, 0.6674, 0.8142], ["As", "4a", 0.1764, 0.0029, 0.5609], ["O", "4a", 0.0114, 0.4887, 0.4329], ["O", "4a", 0.0127, 0.5241, 0.6885], ["O", "4a", 0.0974, 0.1897, 0.2908], ["O", "4a", 0.0987, 0.8169, 0.8367], ["O", "4a", 0.103, 0.1964, 0.5895], ["O", "4a", 0.1034, 0.8079, 0.5325], ["O", "4a", 0.222, 0.4689, 0.4284], ["O", "4a", 0.2293, 0.5475, 0.6863], ["O", "4a", 0.2444, 0.467, 0.1768], ["O", "4a", 0.248, 0.5307, 0.9399]], "relaxed_in": "r²SCAN", "before_relaxation": {"source": "a calculated one from the Materials Project", "space_group": "Pna2_1", "cell": {"a": 13.651, "b": 6.819, "c": 11}, "sites": [["Rb", "4a", 0.112, 0.1878, 0], ["Rb", "4a", 0.1217, 0.7789, 0.255], ["Sn", "4a", 0.1253, 0.4989, 0.5637], ["Sn", "4a", 0.2499, 0.7537, 0.8124], ["As", "4a", 0.0025, 0.6677, 0.8154], ["As", "4a", 0.1762, 0.0019, 0.5614], ["O", "4a", 0.0103, 0.488, 0.435], ["O", "4a", 0.013, 0.5224, 0.6901], ["O", "4a", 0.097, 0.1889, 0.2911], ["O", "4a", 0.0996, 0.8178, 0.8376], ["O", "4a", 0.1024, 0.196, 0.5903], ["O", "4a", 0.1025, 0.8066, 0.5334], ["O", "4a", 0.2211, 0.4689, 0.4284], ["O", "4a", 0.2297, 0.547, 0.6865], ["O", "4a", 0.2437, 0.4665, 0.177], ["O", "4a", 0.2484, 0.5292, 0.9395]]}}, "notes_on_the_results": {"notes": ["Through its 6 O, each Sn shares corners with 2 Sn (Sn–O–Sn 133°) and 4 As. Through its 4 O, each As shares corners with 4 Sn. That count leaves out Rb.", "The formation energy is relative to bcc Rb, grey Sn, black As (not its usual form) and O₂ molecules.", "The relaxed crystal is itself among the listed phases, one from the Materials Project, and the Materials Project or the COD lists a sample in its space group.", "No moments survive from a start with parallel spins.", "The band gap is direct, at Γ."]}, "run_times": {"relaxation_and_ground_state": ["The learned potential PET-MAD, first guess at the structure, which DFT may not use (64 atoms): 21 s on 4 vCPUs (AMD EPYC).", "r²SCAN single point, 3 runs (64 atoms): from 73 s (8 k-points) to 2.3 min (12 k-points, spin-polarised) on 4 vCPUs, summing to 5.2 min.", "r²SCAN relaxation (64 atoms, 12 k-points, 5 steps): 2.8 min on 4 vCPUs (Intel Xeon Platinum 8259CL).", "r²SCAN single point with band energies, 2 runs (64 atoms, 12 k-points): 49 s (bands at 4 k-points) and 2.6 min (bands at 27 k-points) on 4 vCPUs.", "r²SCAN+SOC single point with band energies (64 atoms, 8 k-points, bands at 11 k-points): 1.8 min on 16 vCPUs (AMD EPYC).", "Together these used 75 vCPU-minutes."]}}